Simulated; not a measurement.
{"formula": "SnNbS2", "space_group": "P6_3/mmc", "property": "orbital make-up of the electronic states", "method": {"name": "r²SCAN, with Löwdin's projections of the states", "program": "our DFT code", "known_error": "In our tests on 61 crystals, our DFT code and VASP agreed within 0.05 eV on a centre and 1 point on a share nine times in ten, but another choice of orbitals often changes a share by 10 to 60% of itself, and typically moves a centre by 0.1 eV, or by 0.3 for an early metal's d and 0.7 for a metal's p."}, "notes": ["Our DFT code projects the states on free atoms' orbitals, made orthogonal by Löwdin's method, and our own script averages over energy, so counts and shares are approximate.", "A shell's centre is the mean energy of the middle 80% of its filled states, over all its element's atoms, and its marks are the means around their 10% and 90% points. Its count includes its share of the bonds, so a formally empty shell has one too.", "Energies are from the Fermi level, and states are counted down to −17 eV. A shell may have gaps between its marks, so its centre is a mean and needn't be a level. Weight in a distant band can pull a mark far out, and the centre too.", "Densities of states are of both spins, and are converged to about 5%, except beside narrow peaks and in dips. Those at the Fermi level are averaged over about 0.1 eV, so beside a steep edge they take in its tail.", "The rest of the states lies in shells that aren't named, such as most elements' outer s, or in no orbital, as between the atoms. Most metals' empty p shells aren't projected on, so their neighbours' counts and shares take in part of that weight.", "These states are calculated without spin–orbit coupling, which would split Sn 5p."], "values": {"filled_shells": {"Sn 5s": {"electrons_per_atom": 1.7, "centre_eV": -6.59, "lower_mark_eV": -9.4, "upper_mark_eV": -1.6}, "Sn 5p": {"electrons_per_atom": 2.1, "centre_eV": null, "lower_mark_eV": null, "upper_mark_eV": -0.7}, "Nb 4d": {"electrons_per_atom": 4.2, "centre_eV": null, "lower_mark_eV": null, "upper_mark_eV": -0.4}, "S 3p": {"electrons_per_atom": 4.4, "centre_eV": -3.92, "lower_mark_eV": -6.0, "upper_mark_eV": -2.1}}, "states_at_the_fermi_level_per_eV_per_atom": 0.28, "mean_states_per_eV_per_atom_in_ranges_from_the_fermi_level": {"−1.5 to 0 eV": 0.4, "−0.3 to 0 eV": 0.34, "0 to 0.3 eV": 0.25, "0 to 1.5 eV": 0.21}, "shares_at_the_fermi_level_percent": {"Nb 4d": 48, "Sn 5p": 24, "S 3p": 15, "Sn 5s": 9, "the rest": 4}, "states_at_the_fermi_level_per_eV_per_atom_of_its_element": {"Sn 5s": 0.1, "Sn 5p": 0.27, "Nb 4d": 0.54, "S 3p": 0.085}}, "structure": {"cell": {"a": 3.346, "c": 17.472}, "sites": [["Sn", "2a", 0, 0, 0], ["Nb", "2c", "1/3", "2/3", 0.25], ["S", "4e", 0, 0, 0.1612]], "relaxed_in": "r²SCAN", "starting_structure": "a measured one from the Crystallography Open Database"}, "ground_state": {"method": "r²SCAN", "program": "our DFT code", "energy_above_hull_meV_per_atom": 0, "magnetic_order": "none"}, "notes_on_the_results": {"notes": ["Part of Sn 5p lies far down, among the s bands, which pull its lower mark down to −9.3 eV, and can pull its centre too, which comes out at −3.57 eV, so neither is given as a value.", "Part of Nb 4d lies far down, among the s bands, which pull its lower mark down to −9.2 eV, and can pull its centre too, which comes out at −3.11 eV, so neither is given as a value.", "Within 1.5 eV of the Fermi level the density of states, per eV and atom and averaged over about 0.1 eV, is highest (0.72) at −0.75 eV. It stays above half of that from −0.93 to −0.18 eV. Within 1.5 eV of the Fermi level it is lowest (0.12) at +0.60 eV."]}, "run_times": {"this_property": ["Our DFT code, r²SCAN single point with density of states (8 atoms, 432 k-points, 2,116-point k-mesh for the density of states): 26 s on 16 vCPUs (Intel Xeon)."]}}